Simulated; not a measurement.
{"formula": "As2Te2S", "space_group": "R-3m", "property": "lattice thermal conductivity", "of": {"temperature_K": 600}, "method": {"name": "the phonons' Boltzmann equation with three-phonon, four-phonon and isotope scattering, and wave-like tunnelling between branches, on forces from r²SCAN+rVV10", "program": "The DFT code, phono3py 4.13 and FourPhonon 1.3, with our own scripts for the force constants", "known_error": "In our tests near 300 K, some in PBEsol, crystals that were too anharmonic for this method or had imaginary modes came out at 0.3 to 4 times the measured value."}, "notes": ["The crystal is taken as perfectly ordered, and any mixing of its elements on one kind of site, as in a solid solution, would usually lower the conductivity, and greatly if their masses differ widely.", "Wavevectors q are in the reciprocal axes of the conventional cell.", "The values leave out spin–orbit coupling.", "The remaining notes are on the crystal's structure and ground state.", "Without spin–orbit coupling, a narrow gap in r²SCAN+rVV10 of a compound of Sb, Te, Hg or Tl can be too wide as well as too narrow.", "With spin–orbit coupling a gap in r²SCAN+rVV10 is usually too narrow, so it needn't be nearer the real one than the gap without."], "caution": "Some of these results are doubtful; see the notes after them.", "structure": {"cell": {"a": 3.903, "c": 29.137}, "sites": [["As", "6c", 0, 0, 0.3868], ["Te", "6c", 0, 0, 0.224], ["S", "3a", 0, 0, 0]], "relaxed_in": "r²SCAN+rVV10", "starting_structure": "a calculated one from the Alexandria database"}, "values": {"conductivity_W_per_m_K": null}, "ground_state": {"method": "r²SCAN+rVV10", "program": "dft", "energy_above_hull_meV_per_atom": 31, "magnetic_order": "none"}, "notes_on_the_results": {"notes": ["The conductivity isn't settled, since at 600 K the calculated widths of its phonons are on average 70.3% of their frequencies, counting none as over 100%, and we trust this perturbation theory only up to 8%. The fitted force constants give no imaginary phonon.", "Much of the heat would pass by tunnelling between modes, which this method overestimates in a crystal of weakly bound layers, chains or molecules. The solution itself came to 0.53 W/(m K), as a mean over directions. That and the figures below may be far off, and count as no values. In our tests, crystals that were too anharmonic mostly came out at 0.4 to 0.9 times their measured conductivities, but CuI at 4 times. The force constants were fitted to the forces in 114 randomly displaced supercells, with Born charges found by perturbation theory with r²SCAN.", "By direction, the solution came to 0.61 W/(m K) in the plane of a and b, and 0.38 along c. The lowest isn't settled, since much of it is tunnelling between modes, which this method overestimates across weakly bound layers or chains.", "The heat capacity is 1.60 MJ/(m³ K). In displacements as large as classical thermal motion's, the cubic forces are 25% of the harmonic ones. The strongest bonds set that figure, which says little of a loosely held atom. Over all the modes, most of which carry little heat, the phonons' widths are on average 70.3% of their frequencies. Four-phonon collisions make 32% of the scattering of those that carry the heat.", "Half of the heat is carried by phonons below 28 cm⁻¹, and nine tenths below 124, in a spectrum that reaches 257. Half is carried by free paths of over 4.1 nm, in modes that hold 0.42% of the heat capacity. Half is carried by phonons that are faster than 2.2 km/s, and half by those that live longer than 2.5 ps. These medians follow whichever modes still carry the heat, so more scattering can raise them.", "By frequency, in steps of 20 cm⁻¹ from zero, the shares of the heat are 28, 37, 14, 5, 3, 2, 2, 2, 1 and 2%, with 3% above 200. By branch, counted from the lowest at each wavevector, the first 6 carry 21, 18, 40, 3, 2 and 2%, and the other 9 together 14%.", "These are the 8 modes with the largest shares of the heat on this mesh of 2,601 wavevectors, each with its number of equivalent wavevectors, its frequency, speed and lifetime, and their joint share: branch 3 at q = (0, 0, 1/3), ×2, 10 cm⁻¹, 2.5 km/s, 76 ps, 9.2%; branch 3 at q = (1/17, 0, 0), ×6, 25 cm⁻¹, 4.1 km/s, 3.3 ps, 5.1%; branch 3 at q = (1/17, 0, 1/3), ×6, 24 cm⁻¹, 3.9 km/s, 3.4 ps, 3.8%; branch 3 at q = (0, 1/17, 1/3), ×6, 26 cm⁻¹, 4.0 km/s, 3.0 ps, 3.4%; branch 1 at q = (1/17, 0, 0), ×6, 10 cm⁻¹, 1.9 km/s, 7.1 ps, 2.4%; branch 3 at q = (0, 1/17, 2/3), ×6, 29 cm⁻¹, 3.6 km/s, 3.2 ps, 2.3%; branch 3 at q = (1/17, 0, 2/3), ×6, 26 cm⁻¹, 3.3 km/s, 3.4 ps, 2.1%; branch 2 at q = (1/17, 0, 0), ×6, 15 cm⁻¹, 2.4 km/s, 3.9 ps, 2.1%. The modes nearest Γ also stand for the longer waves that the mesh misses, so their shares, and those of the lowest frequencies, depend on the mesh. The four-phonon rates are sampled at random, so the lifetime and share of a mode that is scattered mostly that way can be far off.", "It would be 25% higher without four-phonon scattering, the same with one isotope of each element, and the same by relaxation times. Tunnelling between modes gives 69% of it, or 0.37 W/(m K), which is left out of the shares of the heat above. Our own correction for the longest sound waves, which phono3py's mesh samples poorly, gives 4% of the conductivity. In grains of 100 nm, whose walls scatter every phonon, it is 0.51 W/(m K), or 96% as much. Of the heat in those grains, tunnelling aside, half is carried below 29 cm⁻¹ and nine tenths below 139, and the lowest three branches carry 76%. Tunnelling isn't calculated again for the mean values without four-phonon scattering, with one isotope of each element and in grains, but is held at 0.37 W/(m K).", "By the fitted force constants, the lowest optical mode at Γ is 47 cm⁻¹, moving the atoms mostly perpendicular to c, with 52% of its kinetic energy on Te and 48% on As; and the lowest mode of the waves that double the cell, at q = (0, 0, 3/2), is 15 cm⁻¹, moving the atoms mostly perpendicular to c, with 53% of its kinetic energy on Te and 41% on As. Under 40 cm⁻¹ the fit can be off by tens of cm⁻¹, and can hide a weak instability.", "At 600 K its phonons are strongly damped. Heat then also shifts their frequencies, which is left out, and can change the value by a third or more.", "In its harmonic spectrum, by frozen waves, a mode at Γ or on the zone's boundary is too soft, beside the calculation's noise, to be sure of its frequency or that it's real."]}, "run_times": {"this_property": ["Drawing of randomly displaced supercells: 1 s on 4 vCPUs (AMD EPYC).", "r²SCAN+rVV10 single point, 72 runs: from 9 s (30 atoms, 10 k-points) to 25 s (30 atoms, 36 k-points) on 16 vCPUs, summing to 16 min.", "r²SCAN+rVV10 single point, 46 runs: from 20 s (20 atoms, 15 k-points) to 32 s (20 atoms, 18 k-points) on 4 vCPUs (AMD EPYC), summing to 19 min.", "r²SCAN DFPT permittivity and Born charges with their ground state (5 atoms, 242 k-points, 2,700-point k-mesh for the density and further k-points of its own for the field's response): 42 s on 16 vCPUs (AMD EPYC).", "phono3py and FourPhonon, phonon Boltzmann transport with three-phonon scattering and randomly sampled four-phonon processes, after a fit of force constants to given forces (5 atoms, 2,601 three-phonon q-points): 3.8 min on 16 vCPUs (AMD EPYC).", "Together these used 6.6 vCPU-hours."]}}